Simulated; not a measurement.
{"formula": "Rb2Si4O9", "space_group": "P6_3/m", "property": "band gap under pressure", "method": {"name": "r²SCAN, from cells of slightly less and more volume with the shape and atoms relaxed, at 0 K", "program": "dft", "known_error": "In our tests of r²SCAN on nine mostly stiff crystals without moments, the gap's dE/d ln V was on average 1.0 eV from the measured one and its dE/dP 7 meV per GPa, though a soft crystal's error per GPa can be many times that."}, "notes": ["The remaining notes are on the crystal's structure and ground state.", "The gap in r²SCAN is typically 20 to 30% too narrow, by our tests."], "caution": "The crystal's structure or ground state is in some doubt; see the notes after the results.", "structure": {"cell": {"a": 6.741, "c": 9.555}, "sites": [["Rb", "4f", "1/3", "2/3", 0.0591], ["Si", "2b", 0, 0, 0], ["Si", "6h", 0.3671, 0.1406, 0.25], ["O", "6h", 0.5009, 0.4232, 0.25], ["O", "12i", 0.0376, 0.8038, 0.6065]], "relaxed_in": "r²SCAN", "starting_structure": "a calculated one from the Materials Cloud three-dimensional crystals database, as copied in the data set Massive Atomic Diversity"}, "values": {"gap_slope_with_pressure_meV_per_GPa": 71.8, "gap_slope_with_log_volume_eV": -7.05, "least_direct_gap_slope_with_log_volume_eV": -6.54, "hydrostatic_bulk_modulus_GPa": 98.2}, "ground_state": {"method": "r²SCAN", "program": "dft", "energy_above_hull_meV_per_atom": 6, "band_gap_eV": 5.6, "magnetic_order": "none"}, "notes_on_the_results": {"notes": ["With 2% less and more volume (steps of 0.02 in ln V), and the shape and atoms relaxed, the pressure changes by +2.06 and −1.86 GPa, which is a bulk modulus of 98.2 GPa. Each 1% of volume changes a by 0.41% and c by 0.18%.", "The r²SCAN gap changes by +141 meV when squeezed and by −141 meV when stretched, so dE/d ln V is −7.05 eV and dE/dP is 71.8 meV per GPa.", "The least direct gap changes by +127 meV when squeezed and by −135 meV when stretched, so its dE/d ln V is −6.54 eV and its dE/dP is 66.7 meV per GPa.", "The remaining notes are on the crystal's structure and ground state.", "The crystal lies 6 meV per atom above another structure of this formula, one built by analogy with a form of K₂Si₄O₉, in space group P-1."]}, "run_times": {"this_property": ["r²SCAN relaxation in a fixed cell, 5 runs (30 atoms, 144 k-points): from 12 s (3 steps) to 17 s (4 steps) on 16 vCPUs (AMD EPYC), summing to 77 s.", "r²SCAN single point with band energies, 3 runs (30 atoms, 48 k-points, bands at 42 k-points): 9 to 11 s each on 16 vCPUs (AMD EPYC), summing to 31 s.", "Together these used 29 vCPU-minutes."]}}